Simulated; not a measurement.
{"formula": "Y2MgTe3", "space_group": "R-3c", "property": "relaxed structure and formation energy", "method": {"name": "r²SCAN+rVV10", "program": "dft"}, "notes": ["A learned potential took the relaxation's first steps, and DFT finished it. No distortion of lower symmetry was looked for, except any that an order of spins or orbitals brings, so the crystal may be unstable against one.", "The values with spin–orbit coupling rest on a further run, with no atom moved. All the others leave it out.", "The hull is built from a list of measured and predicted phases of these elements, in the same method. Most of those were relaxed by a learned potential and then loosely by DFT, which in a few left the potential's cell as it was.", "In our tests the cohesive energies of 22 transition metals missed by 0.4 eV per atom on average, and a compound carries its elements' errors in proportion.", "The states at the Fermi level are averaged over about 0.1 eV.", "The formation energy is relative to hcp Y (ferromagnetic in r²SCAN+rVV10, unlike the real metal; the moments lower that metal by about 40 meV per Y atom), hcp Mg and trigonal Te.", "Our list of phases has no other structure of this formula, so none was compared."], "values": {"formation_energy_eV_per_atom": -1.314, "energy_above_hull_meV_per_atom": 111, "cohesive_energy_eV_per_atom": 4.32, "band_gap_eV": 0.0, "states_at_fermi_level_per_eV_per_atom": 0.38, "unenhanced_sommerfeld_coefficient_mJ_per_K2_per_mol_of_atoms": 0.89, "density_g_per_cm3": 5.54, "volume_Å3_per_atom": 29.23, "magnetic_order": "none", "formation_energy_with_spin_orbit_eV_per_atom": -1.305, "band_gap_with_spin_orbit_eV": 0.0, "states_at_fermi_level_with_spin_orbit_per_eV_per_atom": 0.38, "dimensions_of_bonding": 3, "is_polar": false, "nearest_neighbours_Å": {"Y–Te": 3.06, "Mg–Te": 3.08}, "neighbours": {"Y": "6 Te (3 at 3.06 and 3 at 3.11 Å), 1 Mg at 3.42 Å and 1 Y at 3.49 Å [YTe₆ octahedron]", "Mg": "6 Te at 3.08 Å and 2 Y at 3.42 Å [MgTe₆ octahedron]", "Te": "4 Y (2 at 3.06 and 2 at 3.11 Å) and 2 Mg at 3.08 Å"}, "lowest_mixture_of_other_formulas": [{"formula": "Y5Te6", "space_group": "C2/m", "share_of_atoms": 0.733, "formation_energy_eV_per_atom": -1.663, "structure_is_from": "Alexandria"}, {"formula": "MgTe", "space_group": "P6_3mc", "share_of_atoms": 0.2, "formation_energy_eV_per_atom": -1.029, "structure_is_from": "the Materials Project"}, {"formula": "Mg", "share_of_atoms": 0.067}], "energy_above_that_mixture_meV_per_atom": 111}, "structure": {"cell": {"a": 7.673, "c": 20.637}, "sites": [["Y", "12c", 0, 0, 0.1656], ["Mg", "6b", 0, 0, 0], ["Te", "18e", 0.3351, 0, 0.25]], "relaxed_in": "r²SCAN+rVV10", "before_relaxation": {"source": "a calculated one from the Alexandria database", "space_group": "R-3c", "cell": {"a": 7.766, "c": 20.677}, "sites": [["Y", "12c", 0, 0, 0.1648], ["Mg", "6b", 0, 0, 0], ["Te", "18e", 0.3328, 0, 0.25]]}}, "notes_on_the_results": {"notes": ["Through its 6 Te, Y shares faces with 1 Y and 1 Mg, edges with 3 Y and 3 Mg, and corners with 9 Y (Y–Te–Y 131°) and 3 Mg. Through its 6 Te, Mg shares faces with 2 Y, edges with 6 Y, and corners with 6 Y and 6 Mg (Mg–Te–Mg 131°).", "No lower state came from starting with parallel or opposed spins."], "on_the_method": {"known_error": "On compounds with a large volume per atom in our tests, it missed measured formation enthalpies by 0.06 eV per atom and volumes by 1.7% on average. Its competing phases and elements may have used any of our builds. Put on one zero, their energies agreed within 0.13 meV per atom in nine of ten, but about one magnetic run in fifty ended in another state."}}, "run_times": {"relaxation_and_ground_state": ["The learned potential PET-MAD, first guess at the structure, which DFT may not use (12 atoms): 14 s on 4 vCPUs (Intel Xeon).", "r²SCAN+rVV10 single point, 3 runs (12 atoms): from 13 s (100 k-points, light settings) to 20 s (3×3×3 k-mesh, spin-polarised) on 4 vCPUs (AMD EPYC), summing to 46 s.", "r²SCAN+rVV10 single point, 9 runs: from 6 s (12 atoms, 100 k-points, spin-polarised, light settings) to 57 s (24 atoms, 64 k-points, spin-polarised, light settings) on 16 vCPUs, summing to 3.2 min.", "r²SCAN+rVV10 relaxation (12 atoms, 5×5×5 k-mesh, 4 steps): 10 s on 16 vCPUs (Intel Xeon).", "r²SCAN+rVV10 single point with band energies (12 atoms, 5×5×5 k-mesh, bands at 90 k-points): 16 s on 16 vCPUs (Intel Xeon).", "r²SCAN+rVV10 single point with density of states (12 atoms, 4×4×4 k-mesh, 8×8×8 k-mesh for the density of states): 13 s on 16 vCPUs (Intel Xeon).", "r²SCAN+rVV10+SOC single point with density of states (12 atoms, 4×4×4 k-mesh, 8×8×8 k-mesh for the density of states): 36 s on 16 vCPUs (Intel Xeon).", "Together these used 75 vCPU-minutes."]}}